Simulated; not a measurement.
{"formula": "Ba2AsSe3Br", "space_group": "Pnma", "property": "point defect", "of": {"defect": "Se on As's site"}, "method": {"name": "HSE06 supercell at one k-point, with the atoms held where r²SCAN+rVV10 left them after a search in PBEsol, and corrected for its size", "program": "VASP 6.6.1, with our DFT code for the band gap and the permittivities, and pydefect 0.10.1 for the correction", "known_error": "This sort of defect wasn't checked systematically, but donors' levels deeper than 0.1 eV were 0.3 eV from measured ones on average, and anion vacancies' 0.5 eV; it binds localised holes less deeply than our study in r²SCAN, by up to 2 eV in the widest gaps."}, "notes": ["Charges from +1 to −3 were calculated, in a supercell of 56 atoms whose images lie 12.3 Å apart. There, at one mean-value k-point, away from Γ, VASP relaxed 20 defect structures with PBEsol, and then, with r²SCAN+rVV10, the best at each charge that the defect held. A relaxation stops, often at its first step in the second functional, once it is predicted to gain under 4 meV more in the first or 8 meV in the second, and that gain is counted. One that runs out of steps may have up to 50 meV left. The size correction (after Kumagai and Oba) uses a static permittivity of 9 to 25 by axis.", "VASP then ran HSE06 on six of the defect's structures and on the perfect cell, with the atoms held. Those are the states that were stable in r²SCAN or might become so, and the hybrid hasn't tested any other charge. The valence-band top is the perfect cell's highest level, moved by r²SCAN's step from its k-point to the true top, and the gap of 2.6 eV is HSE06's by our DFT code.", "Only the nearest neighbours are listed, so longer bonds may be left out.", "The remaining notes are on the crystal's structure and ground state.", "The gap in r²SCAN+rVV10 is typically 20 to 30% too narrow, by our tests."], "caution": "Some of these results are doubtful; see the notes after them.", "values": {"host_band_gap_eV": 2.59, "stable_charges": [1, -1, -3], "transition_levels": [{"charges": "+1/-1", "above_valence_band_eV": 1.34, "below_conduction_band_eV": 1.25}, {"charges": "-1/-3", "above_valence_band_eV": 2.11, "below_conduction_band_eV": 0.48}]}, "structure": {"cell": {"a": 12.281, "b": 7.091, "c": 9.993}, "sites": [["Ba", "4c", 0.1291, 0.25, 0.1421], ["Ba", "4c", 0.1592, 0.25, 0.6901], ["As", "4c", 0.4117, 0.25, 0.9715], ["Se", "4c", 0.395, 0.25, 0.2089], ["Se", "8d", 0.209, 0.0017, 0.4175], ["Br", "4c", 0.4479, 0.25, 0.6081]], "relaxed_in": "r²SCAN+rVV10", "starting_structure": "a calculated one from the Open Quantum Materials Database"}, "ground_state": {"method": "r²SCAN+rVV10", "program": "our DFT code", "energy_above_hull_meV_per_atom": 0, "magnetic_order": "none"}, "notes_on_the_results": {"notes": ["As the Fermi level rises through the gap, the defect's charge goes from +1 to −1, then −3. (+1/−1) lies 1.34 eV above the valence-band top and 1.25 eV below the conduction-band bottom. It takes more than one electron at once (negative U), and there the charge 0 lies 0.13 eV higher. (−1/−3) lies 2.11 eV above the valence-band top and 0.48 eV below the conduction-band bottom. It takes more than one electron at once (negative U), and there the charge −2 lies 0.13 eV higher.", "Counting from the valence-band top, the study from r²SCAN+rVV10's energies, in the same gap, has (+1/0) at 1.18 eV; (0/−1) at 1.33 eV; (−1/−3) at 2.01 eV. That study's energy at a charge of 0 isn't plain r²SCAN's, whose self-interaction tends to spread a carrier. The trapped hole's energy is taken from its orbital, as calculated in the same structure without that carrier.", "At a charge of +1, it has 3 Se at 2.36 Å, where As had 3 Se at 2.38 Å. At a charge of −1, it has 2 Se at 2.37 Å, where As had 3 Se at 2.38 Å (of which 1 Se is now 3.68 Å away), and lies 1.1 Å off the site. At a charge of −3, it has 1 Se at 2.37 Å, where As had 3 Se at 2.38 Å (of which 2 Se are now 3.58 to 4.01 Å away), and lies 1.5 Å off the site.", "With self-interaction taken out, the study in r²SCAN traps a hole 1.33 eV from the valence-band top, at a charge of 0. Methods can differ by half an eV or more on such a carrier, even on one structure.", "At a charge of −3 at least one starting structure didn't settle, or rearranged the whole cell, and is left out.", "HSE06 often makes so wide a gap too narrow, by a few tenths of an eV or, in the widest, by over 2 eV, so levels may lie further from one edge or both than is given, and one just inside the true gap may be missed."]}, "run_times": {"this_property": ["Our DFT code, r²SCAN single point (28 atoms, 12 k-points): 19 s on 4 vCPUs (Intel Xeon).", "Our DFT code, r²SCAN single point (28 atoms, 54 k-points): 11 s on 16 vCPUs (AMD EPYC).", "Our DFT code, r²SCAN single point with band energies, 3 runs (28 atoms): from 14 s (24 k-points, bands at 4 k-points) to 52 s (12 k-points, bands at 49 k-points) on 16 vCPUs (Intel Xeon), summing to 99 s.", "Our DFT code, HSE06 single point with band energies (28 atoms, 12 k-points, bands at 3 k-points): 6.1 min on 32 vCPUs (Intel Xeon).", "Our DFT code, r²SCAN DFPT Γ-point phonons, permittivity and Born charges with their ground state (28 atoms, 24 k-points, 72-point k-mesh for the density and further k-points of its own for the field's response): 9.6 min on 16 vCPUs (Intel Xeon).", "Our DFT code, r²SCAN DFPT Γ-point phonons with their ground state (28 atoms, 72 k-points): 7.7 min on 16 vCPUs (Intel Xeon).", "pydefect, finite-size charge corrections, 30 runs: 2 to 4 s each on 4 vCPUs, summing to 73 s.", "Its runs, timed or not, include those on the perfect crystal, and the semilocal search for the defect's structures."]}}